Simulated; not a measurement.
{"subject": "GaP with C on 3.12% of the Ga sites (7.7×10²⁰ cm⁻³)", "series": ["Dopants on 3.12% of the Ga sites of GaP (7.7×10²⁰ cm⁻³)", "C on Ga in GaP"], "host": {"name": "GaP", "space_group": "F-43m", "conventional_vectors_ang": {"a": [5.452, 0.0, 0.0], "b": [0.0, 5.452, 0.0], "c": [0.0, 0.0, 5.452]}, "about": "Its lattice was relaxed beforehand in our DFT code, with r²SCAN.", "conduction_edge_at": "0.86 of the way from Γ to X", "valence_edge_at": "Γ"}, "cell": {"about": "One neutral dopant in a periodic cell with the undoped lattice, so the dopants form an ordered array, all of them substitutional, with no pairs, clusters or compensating defects. It doesn't show whether so much can be dissolved, or how much of it would be active in a real sample. In particular, one neutral dopant can't form a negative DX centre by taking another's electron.", "formula": "Ga31P32C", "nearest_dopants_apart_ang": 10.9, "vectors_ang": [[10.904, 0.0, 0.0], [0.0, 10.904, 0.0], [0.0, 0.0, 10.904]]}, "structure": {"method": "r²SCAN in VASP 6.6.1 (our patched build), on a k-mesh of 3×3×3, through Γ, with our own optimiser. PBEsol first relaxed 6 starts with no symmetry in a cell of 64 atoms: the dopant on its site, with its neighbours moved out or in, with a bond broken in either of two ways, and shaken. r²SCAN then relaxed the lowest few there, each with the symmetry that it nearly had, and the best once more with no symmetry and a bond stretched. A form with less symmetry is taken only if it's lower by about 0.03 eV. In r²SCAN, a dopant whose valence differs from the replaced atom's began with a moment, and unless one is given lost it, or was lower without it. A hybrid's own relaxation, which wasn't run, might trap a carrier that this leaves free.", "site": "Ga site, beside 4 P", "point_group": "-43m", "keeps_the_site's_symmetry": true, "dopant's_move_ang": 0.0, "bonds_ang": ["P 2.035", "P 2.035", "P 2.035", "P 2.035"], "the_replaced_atom's_bonds_ang": ["P 2.361", "P 2.361", "P 2.361", "P 2.361"], "atoms_near_the_dopant_ang": ["C 0.000 0.000 0.000", "P -1.175 -1.175 1.175", "P -1.175 1.175 -1.175", "P 1.175 -1.175 -1.175", "P 1.175 1.175 1.175", "Ga -0.012 2.664 2.664", "Ga 0.012 2.664 -2.664", "Ga 0.012 -2.664 2.664", "Ga -0.012 -2.664 -2.664", "Ga 2.664 -0.012 2.664", "Ga 2.664 0.012 -2.664", "Ga 2.664 2.664 -0.012", "Ga 2.664 -2.664 0.012", "Ga -2.664 0.012 2.664", "Ga -2.664 -0.012 -2.664", "Ga -2.664 2.664 0.012", "Ga -2.664 -2.664 -0.012"]}, "lattice_strain": {"method": "r²SCAN in VASP 6.6.1 (our patched build): the doped cell's stress, less the undoped cell's and corrected for the plane waves' cutoff and the forces left on its atoms, over the host's stiffness. This is the strain that would free the cell, to first order, averaged over the dopant's orientations. It includes the free carriers' own effect. The bands below are at the undoped lattice, and the gap's further change is the undoped host's under this strain, in r²SCAN.", "known_error": "Against measured lattices, for 17 dopants in Si, Ge, diamond, GaAs, GaSb and two oxides, the median error in the strain over the dopants' density was 0.25 Å³, or 9%, with every sign right, which passed our check. In those oxides, Nb's in SrTiO₃ was 1% too large, and Sn's in In₂O₃ 37% too small. It has no layered host.", "mean_linear_strain_percent": -0.542, "linear_strain_over_the_dopants'_density_ang3": -7.03, "gap's_further_change_eV": -0.027}, "bands": {"method": "Each method is a self-consistent run in VASP 6.6.1 (our patched build) on the structure above, with a Gaussian smearing of 0.08 eV and no spin–orbit coupling. Our own script unfolds its orbitals by projecting them on the host's Bloch states. A doped cell's band edge is where most of the weight of the host's edge state has gone, so the dopant's own states may lie in the gap beyond it. Where the dopant splits degenerate states, an edge or valley is the mean of those that fold onto one k-point of the cell. Changes are from the same cell with no dopant, and an edge's own shift is against the mean potential at the cores of the host's atoms beyond the dopant's neighbours. A share on an atom is that of the weight within all the atoms' spheres. Carriers count as free where over half of their orbital (or 35%, if that gives a whole number of them) lies on the host's few states nearest the edge, or nearly all on its nearest dozen, and the edge itself holds some. Two filled orbitals that share one such state evenly count as one. The plane waves reach 430 eV, with the PAW files C_GW, Ga_d_GW and P_GW. Levels are from the doped cell's valence edge, and their ranges are over the k-points that were run. The dopant's own are the states with over a quarter of their weight on it, within the energies that were looked at. For these levels, an edge that isn't well defined is taken as the undoped cell's, aligned by the potential at the cores, or, in a cell with no free carriers or partly filled band, as its lowest empty level, if that is higher.", "known_error": "Which of a dopant's carriers are bound, and its own levels, weren't checked against measurements, and one dopant in a cell can't be a mixture of charge states. Mo on 6.25% of In₂O₃'s In sites has no free electrons here in HSE06, though measured Mo-doped films have 2 to 5×10²⁰ cm⁻³. In our tests on F in ZnO and Al in Si, a cutoff of 620 eV with finer grids moved the meta-GGAs' change of gap, Fermi level and mass by at most 1%. For Al in 54 atoms of Si, a finer k-mesh moved HSE06's by 3%, 1% and under 1%. The array's shape matters. For 147 dopants in two shapes of cell, scaled to one concentration, r²SCAN's change of gap differed by a median of 0.012 eV (28% of it), and for one in ten by over 0.04 eV, or more than its own size. ", "r²SCAN, a meta-GGA": {"k_mesh": "6×6×6, shifted off Γ", "spin": "It was started with a moment, and lost it.", "outcome": "It gives no free carriers to the host's bands. The Fermi level lies in a partly filled band of the dopant's own making.", "undoped_gap_eV": 1.85, "gap_change_eV": -0.059, "conduction_edge": {"shift_eV": -0.085, "weight_kept_percent": 52, "on_the_dopant_percent": 5.7, "split_between": [{"shift_eV": -0.622, "weight_percent": 8}, {"shift_eV": -0.085, "weight_percent": 52}, {"shift_eV": 0.106, "weight_percent": 32}]}, "valence_edge": {"shift_eV": -0.026, "weight_kept_percent": 96, "on_the_dopant_percent": 0.4}, "next_valleys": [{"band": "conduction", "at": "L", "from_the_edge_when_undoped_eV": 0.184, "change_eV": null}, {"band": "conduction", "at": "Γ", "from_the_edge_when_undoped_eV": 0.486, "change_eV": 0.05}], "impurity_bands_in_the_gap": [{"mean_eV": 1.39, "range_eV": [0.92, 1.52], "filled_percent": 50, "on_the_dopant_percent": 18, "on_its_neighbours_percent": 32, "can_hold_electrons": 2}], "energies_looked_at_eV": [-1.1, 3.1], "notes": ["It may also have a state with a moment, as another method does. Their energies weren't compared."]}, "TASK, a meta-GGA made for band gaps": {"k_mesh": "6×6×6, shifted off Γ", "spin": "It was started with a moment, and the array's moments are all parallel. An edge's level is the two spins' mean.", "outcome": "It gives no free carriers to the host's bands. The Fermi level lies in a partly filled band of the dopant's own making.", "moment_bohr_magnetons": {"in_the_dopant's_sphere": 0.08, "in_its_neighbours'": 0.11}, "undoped_gap_eV": 2.371, "conduction_edge": {"note": "It isn't well defined, since the dopant spreads its weight over levels that lie well apart.", "split_in_the_majority_spin_between": [{"shift_eV": -0.144, "weight_percent": 38}, {"shift_eV": 0.034, "weight_percent": 42}, {"shift_eV": 0.509, "weight_percent": 8}]}, "valence_edge": {"shift_eV": -0.014, "weight_kept_percent": 96, "on_the_dopant_percent": 0.4, "minority_spin_over_majority_eV": 0.012}, "next_valleys": [{"band": "conduction", "at": "L", "from_the_edge_when_undoped_eV": 0.232, "change_eV": null}, {"band": "conduction", "at": "Γ", "from_the_edge_when_undoped_eV": 0.797, "change_eV": null}], "impurity_bands_in_the_gap": [{"spin": "majority", "mean_eV": 1.59, "range_eV": [1.18, 1.7], "filled_percent": 75, "on_the_dopant_percent": 20, "on_its_neighbours_percent": 36, "can_hold_electrons": 1}, {"spin": "minority", "mean_eV": 1.75, "range_eV": [1.34, 1.87], "filled_percent": 25, "on_the_dopant_percent": 20, "on_its_neighbours_percent": 35, "can_hold_electrons": 1}], "energies_looked_at_eV": [-1.0, 3.6]}, "LAK, a meta-GGA made for gaps and bonding": {"k_mesh": "6×6×6, shifted off Γ", "spin": "It was started with a moment, and the array's moments are all parallel. An edge's level is the two spins' mean.", "outcome": "It gives no free carriers to the host's bands. The Fermi level lies in a partly filled band of the dopant's own making.", "moment_bohr_magnetons": {"in_the_dopant's_sphere": 0.07, "in_its_neighbours'": 0.1}, "undoped_gap_eV": 2.245, "conduction_edge": {"note": "It isn't well defined, since the dopant spreads its weight over levels that lie well apart.", "split_in_the_majority_spin_between": [{"shift_eV": -0.115, "weight_percent": 46}, {"shift_eV": 0.079, "weight_percent": 38}]}, "valence_edge": {"shift_eV": -0.024, "weight_kept_percent": 96, "on_the_dopant_percent": 0.4, "minority_spin_over_majority_eV": 0.01}, "next_valleys": [{"band": "conduction", "at": "L", "from_the_edge_when_undoped_eV": 0.23, "change_eV": null}, {"band": "conduction", "at": "Γ", "from_the_edge_when_undoped_eV": 0.665, "change_eV": null}], "impurity_bands_in_the_gap": [{"spin": "majority", "mean_eV": 1.61, "range_eV": [1.21, 1.73], "filled_percent": 73, "on_the_dopant_percent": 19, "on_its_neighbours_percent": 35, "can_hold_electrons": 1}, {"spin": "minority", "mean_eV": 1.77, "range_eV": [1.36, 1.9], "filled_percent": 27, "on_the_dopant_percent": 18, "on_its_neighbours_percent": 33, "can_hold_electrons": 1}], "energies_looked_at_eV": [-1.2, 3.4]}, "no_result": {"HSE06": "It wasn't run in this cell."}}, "run_times": ["PBEsol relaxation of a doped cell in VASP, 6 runs (64 atoms): 257 to 587 s each on 8 vCPUs (AMD EPYC, Intel Xeon).", "r²SCAN relaxation of a doped cell in VASP, 4 runs (64 atoms): 589 to 10,164 s each on 32 vCPUs (AMD EPYC, Intel Xeon).", "r²SCAN bands of the doped cell in VASP, 2 runs (64 atoms): 672 to 1,881 s each on 32 vCPUs (AMD EPYC, Intel Xeon).", "r²SCAN stress of the doped cell in VASP (64 atoms): 3,431 s on 32 vCPUs (AMD EPYC).", "r²SCAN stress of the undoped cell in VASP (64 atoms): 1,033 s on 32 vCPUs (Intel Xeon).", "r²SCAN bands of the undoped cell in VASP (64 atoms): 984 s on 32 vCPUs (AMD EPYC).", "TASK bands of the doped cell in VASP (64 atoms): 4,891 s on 32 vCPUs (AMD EPYC).", "TASK bands of the undoped cell in VASP (64 atoms): 3,994 s on 32 vCPUs (AMD EPYC).", "LAK bands of the doped cell in VASP (64 atoms): 1,817 s on 32 vCPUs (AMD EPYC).", "LAK bands of the undoped cell in VASP (64 atoms): 972 s on 32 vCPUs (AMD EPYC)."]}